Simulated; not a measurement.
{"formula": "Sc6PdAg5", "space_group": "Cmmm", "property": "relaxed structure and formation energy", "method": {"name": "r²SCAN", "program": "dft", "known_error": "On alloys and other crystals with few anions or none in our tests, it missed measured formation enthalpies by 0.05 eV per atom and volumes by 1.5% on average. Its competing phases and elements may have used any of our builds. Put on one zero, their energies agreed within 0.13 meV per atom in nine of ten, but about one magnetic run in fifty ended in another state."}, "notes": ["A learned potential took the relaxation's first steps, and DFT finished it. No distortion of lower symmetry was looked for, except any that an order of spins or orbitals brings, so the crystal may be unstable against one.", "The hull is built from a list of measured and predicted phases of these elements, in the same method. Most of those were relaxed by a learned potential and then loosely by DFT, which in a few left the potential's cell as it was.", "In our tests the cohesive energies of 22 transition metals missed by 0.4 eV per atom on average, and a compound carries its elements' errors in proportion.", "The states at the Fermi level are averaged over about 0.1 eV.", "A label such as Sc1 counts that element's sites, in the structure's order.", "The formation energy is relative to hcp Sc (ferromagnetic in r²SCAN, unlike the real metal; the moments lower that metal by about 40 meV per Sc atom), fcc Pd (ferromagnetic in r²SCAN, unlike the real metal; the moments lower that metal by about 10 meV per Pd atom) and fcc Ag.", "Our list of phases has no other structure of this formula, so none was compared."], "values": {"formation_energy_eV_per_atom": -0.37, "energy_above_hull_meV_per_atom": 3, "cohesive_energy_eV_per_atom": 3.92, "band_gap_eV": 0.0, "states_at_fermi_level_per_eV_per_atom": 0.69, "unenhanced_sommerfeld_coefficient_mJ_per_K2_per_mol_of_atoms": 1.62, "density_g_per_cm3": 6.48, "volume_Å3_per_atom": 19.56, "magnetic_order": "none", "dimensions_of_bonding": 3, "is_polar": false, "nearest_neighbours_Å": {"Sc–Pd": 2.88, "Sc–Ag": 2.91}, "neighbours": {"Sc1": "2 Pd at 2.91 Å, 6 Ag (2 at 2.95, 2 at 2.97 and 2 at 2.98 Å) and 6 Sc (1 at 3.30, 4 at 3.35 and 1 at 3.50 Å)", "Sc2": "1 Pd at 2.88 Å, 7 Ag at 2.91 to 2.98 Å and 6 Sc at 3.35 to 3.47 Å", "Pd": "8 Sc (4 at 2.88 and 4 at 2.91 Å) and 6 Ag (2 at 3.40 and 4 at 3.43 Å)", "Ag1": "8 Sc (4 at 2.91 and 4 at 2.97 Å), 2 Pd at 3.40 Å and 4 Ag at 3.40 Å", "Ag2": "8 Sc (6 at 2.93 and 2 at 2.95 Å), 4 Ag (2 at 3.32 and 2 at 3.40 Å) and 2 Pd at 3.43 Å", "Ag3": "8 Sc (4 at 2.95 and 4 at 2.98 Å) and 6 Ag (2 at 3.37 and 4 at 3.40 Å)"}, "lowest_mixture_of_other_formulas": [{"formula": "ScAg", "space_group": "Pm-3m", "share_of_atoms": 0.75, "formation_energy_eV_per_atom": -0.266, "structure_is_from": "the Materials Project"}, {"formula": "Sc3Pd2Ag", "space_group": "P4/mmm", "share_of_atoms": 0.25, "formation_energy_eV_per_atom": -0.695, "structure_is_by_analogy": true}], "energy_above_that_mixture_meV_per_atom": 3}, "structure": {"cell": {"a": 4.797, "b": 14.39, "c": 6.8}, "sites": [["Sc", "4k", 0, 0, 0.2426], ["Sc", "8n", 0, 0.3371, 0.2469], ["Pd", "2b", 0.5, 0, 0], ["Ag", "2c", 0.5, 0, 0.5], ["Ag", "4i", 0, 0.1704, 0], ["Ag", "4j", 0, 0.1676, 0.5]], "relaxed_in": "r²SCAN", "before_relaxation": {"source": "a calculated one from the Alexandria database", "space_group": "Cmmm", "cell": {"a": 4.813, "b": 14.509, "c": 6.836}, "sites": [["Sc", "4k", 0, 0, 0.2422], ["Sc", "8n", 0, 0.3373, 0.2471], ["Pd", "2b", 0.5, 0, 0], ["Ag", "2c", 0.5, 0, 0.5], ["Ag", "4i", 0, 0.1706, 0], ["Ag", "4j", 0, 0.1676, 0.5]]}}, "notes_on_the_results": {"notes": ["The relaxed crystal is itself among the listed phases, one from Alexandria.", "No lower state came from starting with parallel or opposed spins."]}, "run_times": {"relaxation_and_ground_state": ["The learned potential PET-MAD, first guess at the structure, which DFT may not use (12 atoms): 13 s on 4 vCPUs (AMD EPYC).", "r²SCAN single point, 8 runs (12 atoms): from 15 s (48 k-points, spin-polarised) to 32 s (144 k-points, spin-polarised, light settings) on 4 vCPUs (AMD EPYC), summing to 3.0 min.", "r²SCAN single point, 4 runs: from 11 s (12 atoms, 384 k-points) to 21 s (24 atoms, 72 k-points, spin-polarised, light settings) on 16 vCPUs (AMD EPYC), summing to 67 s.", "r²SCAN relaxation, 2 runs (12 atoms, 4 steps): 9 s (160 k-points) and 18 s (384 k-points) on 16 vCPUs (AMD EPYC).", "r²SCAN single point with band energies (12 atoms, 192 k-points, bands at 190 k-points): 11 s on 16 vCPUs (Intel Xeon).", "Together these used 41 vCPU-minutes."]}}